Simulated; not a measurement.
{"formula": "Hf6FeP2", "space_group": "P-62m", "property": "altermagnetism and spin splitting", "method": {"name": "r²SCAN", "program": "dft", "known_error": "Its classing of a given order agreed with a second analysis for all 137 antiferromagnets in our tests, so it is as sure as the calculated order and structure."}, "notes": ["The values leave out spin–orbit coupling.", "The remaining notes are on the crystal's structure and ground state.", "r²SCAN puts the magnetic metals Cr, Fe and Co too low in energy beside many of their compounds, so one that has been made can seem unstable, most of all where that element is among its competing phases.", "r²SCAN can give a metal moments that are too large, or that the real one lacks, and can choose the wrong order."], "caution": "The crystal's structure or ground state is in some doubt; see the notes after the results.", "structure": {"cell": {"a": 7.294, "c": 3.504}, "sites": [["Hf", "3f", 0.4131, 0, 0], ["Hf", "3g", 0.7492, 0, 0.5], ["Fe", "1a", 0, 0, 0], ["P", "2d", "1/3", "2/3", 0.5]], "relaxed_in": "r²SCAN", "starting_structure": "a calculated one from the Alexandria database"}, "values": {"is_altermagnet": false, "largest_spin_moment_within_a_sphere_μB": 1.33}, "ground_state": {"method": "r²SCAN", "program": "dft", "energy_above_hull_meV_per_atom": 85, "magnetic_order": "antiferromagnetic"}, "notes_on_the_results": {"notes": ["In the calculated order, spins are parallel out to 7.01 Å, and opposed in 2/3 of the Fe–Fe pairs at 7.29 Å and in 2/3 at 8.09 Å. The real crystal's pattern can be another.", "It isn't an altermagnet, since a translation takes one spin's atoms to the other's, which makes the two spins' bands the same at every k-point. None of the orders that were searched is one.", "The remaining notes are on the crystal's structure and ground state.", "In its magnetic order, a distortion shifts atoms by up to 0.04 Å, which is averaged out in the structure that is given."]}}